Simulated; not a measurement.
{"step": "Ge–H → bare Ge + H in a nearby bond, in a cell of charge +1", "site": "a dangling bond on Ge, backed by three Ge", "place": "1.1 Å into the Ge from interface 2, Ge(001) under SiO₂", "stack": "SiO₂ on Ge(001)", "series": ["H that leaves one passivated site, to end in a nearby bond (at H99, a dangling bond on Ge, backed by three Ge) in a stack of SiO₂ on Ge(001), by the charge", "the step X–H → bare X + H in a nearby bond, in a cell of charge +1 (X is the site's own atom), at the dangling bonds in a stack of SiO₂ on Ge(001)"], "model": "The clean cell has 201 atoms and is 11.4 × 11.4 Å in the plane. It repeats 17 Å of Ge and 12 Å of amorphous SiO₂, with no vacuum. In the plane the Ge has r²SCAN's lattice constant (a = 5.677 Å). The film is one small, fully bonded network of about 2.2 g/cm³, which stands in for the glass. The channel's atoms with one, two and three bonds to O number 2, 5 and 0 at interface 1, and 2, 6 and 0 at interface 2. The cell is one of 48 networks that were annealed by switching bonds under a model of springs, with four H atoms on chosen sorts of site. The learned potential PET-MAD relaxed the lowest, and r²SCAN chose among eight for a low energy, a clean gap, a small field in the channel and a usual density. The cell was aged until 47 anneals and pushes with PET-MAD proposed nothing that r²SCAN put 0.01 eV lower. r²SCAN then relaxed its atoms and its period. A real interface has many local structures, and this is only one.", "method": "Plane-wave PAW DFT in our DFT code, with waves that fade out about a cutoff of 510 eV and end at 561, the one k-point (¼, ¼, ¼) and 0.01 eV of Gaussian smearing. A model of springs sketched routes for this step, with its possible partners and the sides from which they meet. A learned potential followed those, and proposed 2 routes. The meta-GGA r²SCAN took a single point at each one's top, and relaxed the ends of each, with all atoms free in a fixed lattice. It ran a climbing-image nudged elastic band of five inner images on 2 of them, and the one with about the lowest top is given, with a preference for the named bonds and for low ends. The values in the screened hybrid HSE06 and the double range-separated hybrid HISS are single points on r²SCAN's structures. A charge's periodic images are removed by this study's own solution of Komsa and Pasquarello's model for layered dielectrics. A band edge is the bulk's in the same functional, lined up by the potential in its layer. Every functional's start, top and end were solved with a search for lower electronic states. This is one step at one site of one model, and another mechanism can be lower. The energies have no vibrations, tunnelling or temperature.", "known_errors": "Against 10 measured activation energies of H₂'s reaction with dangling bonds and of the H's loss, with zero-point terms, HSE06 was 0.35 eV off on average (16% of their size). That missed our marks, but beat predicting no change between like cases. The others' mean misses were: HISS 0.36 eV (17%), r²SCAN 0.39 eV (18%). At the Si and Ge of a channel, its barriers counted from H₂ in the gas were on average 0.33 eV too low (21%), and its energies to free an H atom 0.48 eV too high (18%). Some of the measured barriers count from H₂ dissolved in the oxide, which could move that first error by 0.1 eV (6%) either way. Those are all in Si, SiGe, SiC or SiO₂, and no other material's, passivant's or step's energy was checked. In 162 cases drawn at random, a wider search from another seed found a top over 0.1 eV lower in r²SCAN for 11, by up to 1.05 eV (65% of its barrier). In 124 cases, VASP's r²SCAN barrier on the same structures differed by 0.01 eV on average (0.9%).", "notes": ["The hybrids' values are single points on r²SCAN's path.", "In r²SCAN another route's end, with the products placed otherwise, lies 0.15 eV under this one's, so the barrier from there is that much higher.", "In HSE06, HISS and r²SCAN throughout the step a carrier stays in the stack's own bands, or on atoms further from the site, so the reacting atoms have another charge than the cell's, and the energies have no correction."], "conventions": "The reaction energy is the end's less the start's. Each is this route's own local minimum, with the reactants or the products side by side, and their lowest form can lie well under it. Atoms keep their numbers in the clean stack, but for added ones and the site's own H, which follow those, and z runs across the layers. Each near atom is given in one periodic image, so a bond may cross the cell's edge. An IAO charge is an atom's charge in our DFT code's intrinsic atomic orbitals. This thin cell's gap is wider than the bulk's, so it can hold a carrier on atoms that it would leave in a thick layer.", "bonds_in_r²SCAN": {"broken": ["Ge2–H202", "Ge5–Ge13"], "formed": ["Ge5–H202", "Ge13–H202"]}, "barrier_eV": {"HSE06": 1.96, "HISS": 2.26, "r²SCAN": 1.89}, "reverse_barrier_eV": {"HSE06": 0.57, "HISS": 0.68, "r²SCAN": 0.56}, "reaction_energy_eV": {"HSE06": 1.39, "HISS": 1.59, "r²SCAN": 1.32}, "agreement_of_the_functionals": {"spread_of_the_barrier": "0.37 eV, or 19% of HSE06's barrier", "all_give_the_reaction_energy_one_sign": true}, "paths": {"r²SCAN": {"distance_along_it_angstrom": [0.0, 0.99, 1.79, 2.45, 3.46, 4.48, 5.27], "uncorrected_energy_eV": [0.0, 0.44, 1.12, 1.03, 1.89, 1.4, 1.32], "lengths_angstrom": {"Ge2–H202": [1.52, 1.52, 1.59, 1.71, 2.22, 3.04, 3.38], "Ge5–Ge13": [2.43, 2.45, 2.44, 2.43, 2.71, 3.21, 3.23], "Ge5–H202": [4.24, 3.42, 3.04, 2.9, 1.98, 1.64, 1.65], "Ge13–H202": [3.39, 2.72, 2.03, 1.7, 1.61, 1.66, 1.66]}}}, "hydrogen's_vibrations_in_r²SCAN": {"moving_atoms_with_all_others_held": ["H202"], "harmonic_modes_per_cm": {"start": [521, 536, 2148], "top": ["619i", 540, 1709], "end": [551, 705, 1863]}, "zero_point_energy_to_add_eV": {"barrier": {"H": -0.059, "D": -0.042}, "reverse_barrier": {"H": -0.054, "D": -0.038}, "reaction_energy": {"H": -0.005, "D": -0.004}}}, "rates": {"about": "Estimates as (kT/h) exp(−barrier/kT), with any zero-point term above, and with no entropy or tunnelling. They are for atoms that already lie as at that end, so the supply of a reactant isn't in them. A barrier under 0.15 eV has none, nor has a path with no top between its ends, or an end that is held or that lies over a dip. The isotope ratio is from the harmonic partition functions of the modes above. An error of 0.1 eV is a factor of 18 at 125 °C, and of 6 at 400 °C.", "forward at 125 °C": {"log10_per_second": {"HSE06": -11.1, "HISS": -14.9, "r²SCAN": -10.3}, "spread_in_decades": 4.6, "rate_over_that_with_D_for_every_moving_H": 1.9}, "forward at 400 °C": {"log10_per_second": {"HSE06": -1.1, "HISS": -3.3, "r²SCAN": -0.6}, "spread_in_decades": 2.7, "rate_over_that_with_D_for_every_moving_H": 1.6}, "reverse at 125 °C": {"log10_per_second": {"HSE06": 6.4, "HISS": 5.0, "r²SCAN": 6.5}, "spread_in_decades": 1.5, "rate_over_that_with_D_for_every_moving_H": 1.7}, "reverse at 400 °C": {"log10_per_second": {"HSE06": 9.3, "HISS": 8.5, "r²SCAN": 9.4}, "spread_in_decades": 0.9, "rate_over_that_with_D_for_every_moving_H": 1.5}}, "electrons_in_HSE06": {"gap of Ge, eV": 0.67, "start": {"iao_charges": {"H202": 0.02, "Ge2": 0.11, "Ge5": 0.94, "Ge13": -0.08}, "hirshfeld_spins": {"Ge32": 0.01, "Ge23": 0.01, "Ge69": 0.01, "Ge18": 0.01}}, "top": {"iao_charges": {"H202": 0.05, "Ge2": 0.07, "Ge5": 0.96, "Ge13": -0.01}, "hirshfeld_spins": {"Ge2": 0.03, "Ge3": 0.02, "Ge1": 0.01, "Ge32": 0.01}}, "end": {"iao_charges": {"H202": -0.14, "Ge2": 0.02, "Ge5": 1.11, "Ge13": 0.14}, "hirshfeld_spins": {"Ge1": 0.02, "Ge69": 0.01, "Ge4": 0.01, "Ge6": 0.01}}}, "ends_in_r²SCAN": {"start": [{"atom": "H202", "bonds_angstrom": {"Ge2": 1.519}}, {"atom": "Ge2", "bonds_angstrom": {"H202": 1.519, "Ge12": 2.438, "Ge13": 2.442, "Ge1": 2.475}, "bond_angles_degrees": [100.8, 105.3, 105.8, 110.5, 115.7, 117.2]}, {"atom": "Ge5", "bonds_angstrom": {"O148": 1.758, "O184": 1.77, "Ge13": 2.427, "Ge14": 2.449}, "bond_angles_degrees": [100.8, 105.7, 110.3, 111.7, 112.8, 114.5]}, {"atom": "Ge13", "bonds_angstrom": {"Ge5": 2.427, "Ge18": 2.438, "Ge2": 2.442, "Ge21": 2.456}, "bond_angles_degrees": [101.2, 101.4, 109.6, 109.8, 110.1, 122.3]}], "end": [{"atom": "H202", "bonds_angstrom": {"Ge5": 1.651, "Ge13": 1.665}, "bond_angles_degrees": [153.9]}, {"atom": "Ge2", "bonds_angstrom": {"Ge13": 2.502, "Ge12": 2.542, "Ge1": 2.56}, "bond_angles_degrees": [83.9, 89.8, 93.7]}, {"atom": "Ge5", "bonds_angstrom": {"H202": 1.651, "O148": 1.732, "O184": 1.736, "Ge14": 2.431}, "bond_angles_degrees": [96.0, 101.0, 105.8, 105.8, 119.5, 124.0]}, {"atom": "Ge13", "bonds_angstrom": {"H202": 1.665, "Ge18": 2.444, "Ge21": 2.463, "Ge2": 2.502}, "bond_angles_degrees": [88.2, 96.1, 106.6, 110.9, 115.7, 128.7]}]}, "near_atoms_in_r²SCAN_angstrom": {"start": {"H202": [-1.48, 1.42, -1.32], "Ge13": [-0.02, 0.09, 1.44], "Ge5": [1.21, -1.52, 0.12], "Ge2": [-1.83, 1.06, 0.12], "O148": [1.81, -0.77, -1.36], "O184": [0.15, -2.77, -0.55], "O156": [0.6, 1.21, -2.7], "Si122": [1.47, -0.18, -2.81], "Ge1": [-3.48, -0.79, 0.17], "Ge21": [1.54, 1.48, 2.74], "Ge18": [-1.26, -1.37, 2.95], "O165": [0.52, 3.53, -1.48], "O178": [0.68, -1.22, -3.76], "Si116": [1.12, 2.75, -2.77], "Ge10": [-2.63, -2.7, 1.45], "Ge4": [-0.98, -3.95, 0.11], "Ge12": [-2.77, 2.83, 1.51], "O191": [-3.73, -1.39, -1.5], "Ge14": [2.96, -2.73, 1.35], "Ge26": [-2.71, 0.06, 4.32], "Ge31": [0.15, 2.9, 4.2], "Ge17": [-4.17, 1.48, 2.95], "Ge23": [1.61, -4.22, 2.79], "Ge9": [-5.43, 0.1, 1.37], "O140": [2.07, -4.3, -2.86], "Ge8": [4.35, -3.87, -0.3], "O187": [-3.33, 4.68, -1.13]}, "top, those over 0.1 Å from the start": {"H202": [0.0, 0.0, 0.0], "Ge13": [-0.19, 0.26, 1.58], "Ge2": [-1.79, 1.26, -0.36], "Ge1": [-3.38, -0.69, 0.09]}, "end, those over 0.1 Å from the start": {"H202": [0.9, -0.61, 0.89], "Ge13": [-0.28, 0.36, 1.57], "Ge5": [1.43, -1.83, -0.08], "Ge2": [-1.69, 1.2, -0.33], "O184": [0.01, -2.71, -0.56], "Ge1": [-3.36, -0.69, 0.1], "Ge12": [-2.69, 2.71, 1.45], "Ge14": [3.06, -2.9, 1.38], "Ge8": [4.45, -3.99, -0.32]}}, "other_routes_in_r²SCAN": ["Its top lies 0.02 eV over the given one's."], "run_times": ["r²SCAN relaxation in our DFT code (201 atoms): 65 s on 16 vCPUs (AMD EPYC).", "r²SCAN single point with a search for lower states in our DFT code, 4 runs (201 atoms): 143 to 995 s each on 16 vCPUs (AMD EPYC, Intel Xeon).", "sketches of the reaction's routes from a model of springs: 5 s on 2 vCPUs (AMD EPYC).", "searches for saddles and their ends with a learned potential, and not DFT (201 atoms): 25 s on one shared H100.", "r²SCAN single point in our DFT code, 2 runs (201 atoms): 159 to 381 s each on 16 vCPUs (AMD EPYC, Intel Xeon).", "r²SCAN relaxation of a reaction's end in our DFT code, 4 runs (201 atoms): 226 to 389 s each on 16 vCPUs (AMD EPYC, Intel Xeon).", "r²SCAN elastic band in our DFT code, 2 runs (201 atoms): 1,194 to 1,468 s each on 32 vCPUs (AMD EPYC, Intel Xeon).", "HSE06 single point with a search for lower states in our DFT code, 3 runs (201 atoms): 681 to 1,395 s each on 32 vCPUs (AMD EPYC, Intel Xeon).", "HSE06 single point with a search for lower states in our DFT code (201 atoms): 45 s on one H100.", "HISS single point with a search for lower states in our DFT code, 3 runs (201 atoms): 647 to 1,066 s each on 32 vCPUs (AMD EPYC, Intel Xeon).", "HISS single point with a search for lower states in our DFT code (201 atoms): 56 s on one H100.", "r²SCAN displacements of hydrogen in our DFT code, 3 runs (201 atoms): 568 to 951 s each on 16 vCPUs (AMD EPYC)."]}